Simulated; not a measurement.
{"formula": "SrMg9Ag2", "space_group": "I4_1/amd", "property": "optical response and colour of a metal", "method": {"name": "r²SCAN", "program": "dft", "known_error": "In our tests on 21 metals, its reflectance near 633 nm missed the measured one by 4 percentage points in the median, but by 19 to 28 in copper, TiN and AuAl₂, and in an earlier test by 38 in VN."}, "notes": ["The spectrum is that of independent particles, without local fields or spin–orbit coupling. The free electrons' damping isn't calculated, but taken as 0.1 eV. The transitions between bands are smeared by 0.1 eV, and their lifetimes, which would smooth peaks and dips, are left out.", "A reflectance is a flat surface's at normal incidence, and the colour is that of its mirror reflection in daylight. They and ε are means over polarisations. The film is free-standing and has that mean ε, and the sunlight is AM1.5G. The sphere is far smaller than the wavelength, and a value for a range is a mean over photon energy.", "The lowest plasmon is taken as the first energy at which ε₁ rises through zero with an ε₂ under 2, or under 5 if that zero is sharp. The strongest peak of energy loss can lie far higher. Over 8 eV ε₁ often grazes zero, so the plasmon can be many eV wide, and another zero could have counted. Its energy hasn't been tested against measurement."], "values": {"unscreened_plasma_energy_of_free_electrons_eV": 3.79, "least_unscreened_plasma_energy_over_polarisations_eV": 2.9, "polarisation_of_plasmon_and_onset": "across c", "lowest_plasmon_eV": 9.7, "interband_onset_eV": null, "reflectance_percent": {"450 nm": 77, "550 nm": 75, "633 nm": 77, "650 nm": 77}, "permittivity_at_633_nm": {"ε1": -19, "ε2": 15}, "interband_ε2": {"0.5 eV": 109, "0.75 eV": 72, "1 eV": 54, "1.25 eV": 38, "1.5 eV": 27, "2 eV": 14, "3 eV": 5.3, "5 eV": 1.3}, "plasmonic_quality_−ε1/ε2_at_633_nm": 1.2, "colour_CIELAB": {"L*": 90, "a*": 1, "b*": -1, "C*": 1}, "sunlight_absorbed_by_an_opaque_piece_percent": 22, "daylight_through_a_10_nm_film_percent": 26, "width_of_hyperbolic_range_eV": 0.0, "absorption_of_a_small_sphere_in_water_um2_per_um3": {"400 to 700 nm": 13, "700 to 1350 nm": 2.8}, "mean_interband_ε2_from_800_to_2500_nm": 56}, "structure": {"origin_choice": 2, "cell": {"a": 12.055, "c": 7.737}, "sites": [["Sr", "4a", 0, 0.75, 0.125], ["Mg", "4b", 0, 0.25, 0.375], ["Mg", "32i", 0.1234, 0.0492, 0.1903], ["Ag", "8d", 0, 0, 0.5]], "relaxed_in": "r²SCAN", "starting_structure": "a calculated one from the Alexandria database"}, "ground_state": {"method": "r²SCAN", "program": "dft", "energy_above_hull_meV_per_atom": 0, "magnetic_order": "none"}, "notes_on_the_results": {"notes": ["The free electrons' plasma energy is 3.79 eV (4.2 across c and 2.9 along c). The plasmon is given for light polarised across c, where the crystal conducts best. With the transitions between bands, the lowest plasmon lies at 9.70 eV, where that polarisation's ε₁ rises through zero and ε₂, with the free electrons' part, is 0.40.", "For light polarised across c, the ε₂ of the transitions between bands is already over 1 at 0.3 eV, the lowest energy that is looked at, so no onset is given. A clear window, in which it stays under 1 just above the plasmon, is looked for only where the plasmon lies under 5 eV.", "Between 0.5 and 5 eV, a small sphere of it in water absorbs with its most prominent peak at 4.83 eV, where its cross-section for each volume is 367 μm² per μm³ and ε is −3.3 + 1.4i. The sphere's plasmon needs ε₁ near −3.5 and a small ε₂."]}, "run_times": {"this_property": ["r²SCAN single point with independent-particle optics (24 atoms, 108 k-points, 54-point k-mesh for the optics, 309 bands, k·p interpolation between the k-points): 94 s on 16 vCPUs (Intel Xeon)."]}}